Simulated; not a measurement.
{"formula": "CuAsS", "space_group": "Pnma", "property": "effective masses", "method": {"name": "HSE06 with spin–orbit coupling and without phonons, as the bare bands' conductivity masses, averaged over each edge's carriers at 300 K", "program": "dft"}, "notes": ["Coordinates of k are in the reciprocal axes of the conventional cell.", "The remaining notes are on the crystal's structure and ground state.", "r²SCAN puts Cu's and Ag's filled d levels too high, so such a compound's gap is typically 0.6 to 1.1 eV too narrow, and can close."], "caution": "Some of these results are doubtful; see the notes after them.", "values": {"electron_mass_mₑ": 0.32, "electron_mass_in_the_lightest_direction_mₑ": 0.14, "electron_mass_in_the_heaviest_direction_mₑ": 0.8, "electron_density_of_states_mass_mₑ": 0.65, "effective_density_of_conduction_states_at_300_K_per_cm3": 1.3e+19, "hole_mass_mₑ": 0.42, "hole_mass_in_the_lightest_direction_mₑ": 0.23, "hole_mass_in_the_heaviest_direction_mₑ": 1.1, "hole_density_of_states_mass_mₑ": 0.48, "effective_density_of_valence_states_at_300_K_per_cm3": 8.3e+18}, "structure": {"cell": {"a": 11.339, "b": 3.77, "c": 5.41}, "sites": [["Cu", "4c", 0.1741, 0.25, 0.0671], ["As", "4c", 0.0134, 0.25, 0.3486], ["S", "4c", 0.3317, 0.25, 0.3272]], "relaxed_in": "r²SCAN", "starting_structure": "a measured one from the Crystallography Open Database"}, "ground_state": {"method": "r²SCAN", "program": "dft", "energy_above_hull_meV_per_atom": 0, "magnetic_order": "none"}, "notes_on_the_results": {"notes": ["Electrons at 300 K, from the DFT code's levels in HSE06, with spin–orbit coupling. The sums are on a k-mesh of 12,760 points, which is filled where there are carriers. HSE06's levels were found at 169 distinct points, and give a gap of 0.56 eV. The electrons lie in two valleys near k = (0, 0, 0.31).", "Over all their valleys, the conductivity mass is 0.14 mₑ along b, 0.77 along a and 0.80 along c, with a harmonic mean of 0.32. The density-of-states mass is 0.65 mₑ, and so the complexity factor is 2.9, which is that mass over the conductivity mass's harmonic mean in all three directions, both unrounded, to the power 3/2. Among the calculated states within 0.1 eV of the edge, the next band lies at least 0.03 eV higher at the same wavevector.", "Holes at 300 K, from the DFT code's levels in HSE06, with spin–orbit coupling. The sums are on a k-mesh of 12,672 points, which is filled where there are carriers. HSE06's levels were found at 120 distinct points, and give a gap of 0.57 eV. The holes lie in one valley at Γ.", "Over all their valleys, the conductivity mass is 0.23 mₑ along b, 0.54 along c and 1.07 along a, with a harmonic mean of 0.42. The density-of-states mass is 0.48 mₑ, and so the complexity factor is 1.2, which is that mass over the conductivity mass's harmonic mean in all three directions, both unrounded, to the power 3/2. Among the calculated states within 0.1 eV of the edge, the next band lies at least 0.08 eV lower at the same wavevector."], "on_the_method": {"known_error": "We have no test on so narrow a gap, and in our tests on 15 crystals without moments and with gaps over 1 eV, HSE06's electron masses were typically 10% from the measured ones, while holes' are less sure."}}, "run_times": {"this_property": ["HSE06 single point with band energies, 2 runs (12 atoms, 64 k-points): 70 s (bands at 4 k-points) and 78 s (bands at 2 k-points) on 16 vCPUs.", "HSE06 single point (12 atoms, 64 k-points): 39 s on 16 vCPUs (AMD EPYC).", "r²SCAN single point with band energies, 2 runs (12 atoms, 24 k-points, bands at 42 k-points): 13 to 14 s each on 4 vCPUs (AMD EPYC).", "HSE06+SOC single point with band energies, 47 runs (12 atoms, 32 k-points): from 3.7 min (bands at 6 k-points) to 12 min (bands at 8 k-points) on 32 vCPUs, summing to 5.1 h.", "Together these used 164 vCPU-hours."]}}